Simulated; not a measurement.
{"formula": "YSc", "space_group": "C2/m", "property": "orbital make-up of the electronic states", "method": {"name": "r²SCAN, with Löwdin's projections of the states", "program": "our DFT code", "known_error": "In our tests on 61 crystals, our DFT code and VASP agreed within 0.05 eV on a centre and 1 point on a share nine times in ten, but another choice of orbitals often changes a share by 10 to 60% of itself, and typically moves a centre by 0.1 eV, or by 0.3 for an early metal's d and 0.7 for a metal's p."}, "notes": ["Our DFT code projects the states on free atoms' orbitals, made orthogonal by Löwdin's method, and our own script averages over energy, so counts and shares are approximate.", "A shell's centre is the mean energy of the middle 80% of its filled states, over all its element's atoms, and its marks are the means around their 10% and 90% points. Its count includes its share of the bonds, so a formally empty shell has one too.", "Energies are from the Fermi level, and states are counted down to −17 eV. A shell may have gaps between its marks, so its centre is a mean and needn't be a level. Weight in a distant band can pull a mark far out, and the centre too.", "Densities of states are of both spins, and are converged to about 5%, except beside narrow peaks and in dips. Those at the Fermi level are averaged over about 0.1 eV, so beside a steep edge they take in its tail.", "The rest of the states lies in shells that aren't named, such as most elements' outer s, or in no orbital, as between the atoms. Most metals' empty p shells aren't projected on, so their neighbours' counts and shares take in part of that weight.", "The d shells of Y and Sc are wide enough to take in part of the neighbours' states, so their weight in the filled states and at the Fermi level can be too high.", "The remaining notes are on the crystal's structure and ground state.", "r²SCAN can give a metal moments that are too large, or that the real one lacks, and can choose the wrong order."], "caution": "The crystal's structure or ground state is in some doubt; see the notes after the results.", "values": {"filled_shells": {"Y 4d": {"electrons_per_atom": 2.2, "centre_eV": -0.98, "lower_mark_eV": -2.1, "upper_mark_eV": -0.3}, "Sc 3d": {"electrons_per_atom": 1.7, "centre_eV": -0.76, "lower_mark_eV": -1.8, "upper_mark_eV": -0.2}}, "states_at_the_fermi_level_per_eV_per_atom": 1.02, "mean_states_per_eV_per_atom_in_ranges_from_the_fermi_level": {"−1.5 to 0 eV": 1.24, "−0.3 to 0 eV": 1.12, "0 to 0.3 eV": 0.96, "0 to 1.5 eV": 1.57}, "shares_at_the_fermi_level_percent": {"Sc 3d": 50, "Y 4d": 37, "the rest": 13}, "states_at_the_fermi_level_per_eV_per_atom_of_its_element": {"Y 4d": 0.76, "Sc 3d": 1.01}}, "structure": {"cell": {"a": 12.41, "b": 3.527, "c": 5.937, "beta": 116.61}, "sites": [["Y", "4i", 0.1159, 0, 0.2977], ["Sc", "4i", 0.3629, 0, 0.1883]], "relaxed_in": "r²SCAN", "starting_structure": "a calculated one from the Alexandria database"}, "ground_state": {"method": "r²SCAN", "program": "our DFT code", "energy_above_hull_meV_per_atom": 39, "magnetic_order": "antiferromagnetic", "kind_of_order_is_decided_in_this_method": false}, "notes_on_the_results": {"notes": ["Within 1.5 eV of the Fermi level the density of states, per eV and atom and averaged over about 0.1 eV, is highest (2.30) at +1.30 eV. Within 1.5 eV of the Fermi level it is lowest (0.82) at −1.30 eV.", "The remaining notes are on the crystal's structure and ground state.", "Another structure of this formula, one from Alexandria in space group Pmma, lies 9 meV per atom below the crystal.", "The magnetic order is undecided, since the lowest states are too close to rank with confidence."]}, "run_times": {"this_property": ["Our DFT code, r²SCAN single point with density of states (8 atoms, 11×11×11 k-mesh, 20×20×20 k-mesh for the density of states, spin-polarised): 3.2 min on 16 vCPUs (AMD EPYC)."]}}